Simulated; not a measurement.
{"material": "amorphous Si₉₁Ti₉ oxide", "nominal_atomic_percent": {"O": 66.67, "Si": 30.33, "Ti": 3.0}, "how_its_cells_were_made": "The learned potential PET-MAD-S 1.6 cooled 6 melts of about 99 atoms (starting temperature 4100 to 4400 K) at 91 to 98 K/ps, with its pressure corrected to DFT's, to 45% of their starting temperature, and then to 300 K in a few ps. VASP, in r²SCAN+rVV10 without spin, then relaxed each glass's atoms and volume at 0 K. Springs kept the hot anions from pairing. So fast a quench leaves more disorder than a real glass has, and the composition may really crystallise or unmix.", "cell": "Number 5 of 6. One cell's values scatter about the glass's.", "atoms_in_the_cell": {"O": 66, "Si": 30, "Ti": 3}, "structure": {"method": "A learned potential's quench, last relaxed in r²SCAN+rVV10 by our DFT code.", "cubic_cell_side_angstrom": 11.236, "positions_angstrom": {"O": [[2.2, 1.78, 0.29], [2.56, 10.87, 5.58], [0.1, 10.54, 4.66], [9.32, 0.82, 5.3], [8.52, 8.29, 5.17], [2.03, 9.84, 3.07], [5.57, 4.09, 1.05], [8.24, 5.14, 5.42], [7.01, 9.55, 6.78], [1.53, 8.53, 5.4], [10.0, 0.77, 7.86], [9.87, 6.98, 9.78], [0.34, 3.61, 0.97], [4.23, 6.63, 0.47], [7.39, 0.87, 7.1], [4.59, 0.13, 4.18], [4.9, 2.34, 2.87], [4.18, 7.26, 6.87], [0.5, 6.6, 4.01], [4.24, 4.99, 2.8], [7.74, 6.55, 3.32], [10.54, 1.2, 2.94], [4.79, 1.92, 10.9], [0.57, 1.87, 5.01], [9.37, 3.59, 10.27], [0.51, 4.86, 9.44], [1.21, 6.16, 6.57], [2.18, 9.4, 0.28], [4.92, 11.14, 6.85], [11.03, 3.92, 3.55], [3.38, 8.56, 9.01], [2.28, 3.52, 7.51], [10.45, 5.83, 1.85], [6.94, 4.65, 7.57], [5.44, 6.54, 8.93], [9.07, 10.44, 9.73], [6.5, 0.32, 2.5], [9.6, 5.08, 7.73], [4.02, 0.27, 1.49], [9.77, 1.34, 0.43], [8.96, 10.67, 2.05], [7.52, 8.4, 10.01], [6.45, 10.68, 9.07], [6.62, 4.17, 3.64], [2.11, 3.91, 4.93], [2.85, 4.26, 0.75], [8.83, 2.92, 6.72], [2.94, 5.98, 8.84], [5.78, 3.99, 9.75], [9.76, 8.12, 2.95], [7.73, 5.8, 9.73], [7.24, 9.04, 2.84], [4.24, 4.64, 6.16], [7.33, 2.38, 0.1], [1.94, 2.6, 2.74], [3.08, 6.56, 4.69], [0.48, 10.18, 9.04], [0.76, 7.96, 1.76], [9.09, 3.58, 1.67], [8.19, 7.41, 7.68], [9.67, 9.5, 7.33], [3.76, 2.02, 5.86], [7.05, 10.32, 0.35], [5.81, 6.33, 5.02], [0.2, 10.6, 1.28], [3.28, 11.23, 10.03]], "Si": [[10.2, 0.33, 1.62], [7.08, 5.55, 4.39], [3.58, 0.95, 0.06], [1.31, 9.47, 1.64], [4.33, 6.2, 5.66], [3.99, 5.32, 1.19], [3.12, 3.47, 6.13], [10.52, 4.23, 2.05], [1.84, 3.07, 1.18], [4.0, 7.15, 8.48], [8.91, 2.71, 0.29], [1.09, 3.07, 4.04], [3.97, 0.43, 5.64], [10.72, 0.78, 4.5], [8.9, 1.33, 6.78], [1.61, 9.94, 4.66], [4.97, 0.72, 2.74], [6.4, 10.88, 7.45], [8.29, 8.04, 3.59], [7.54, 10.01, 10.09], [8.38, 8.7, 6.72], [5.9, 3.05, 11.02], [8.36, 7.26, 9.3], [7.41, 10.36, 1.92], [5.37, 3.84, 2.71], [10.99, 7.11, 2.67], [8.39, 4.45, 6.87], [10.2, 10.51, 8.52], [1.57, 6.93, 5.18], [6.4, 5.25, 8.96]], "Ti": [[1.61, 5.13, 8.04], [10.0, 5.12, 9.49], [2.23, 9.77, 9.77]]}}, "density": {"method": "The volume that VASP's r²SCAN+rVV10 gave after the learned potential's quench.", "known_error": "It was 4% from the measured density (root mean square) in 45 oxide glasses and dense films.", "g_per_cm3": 2.39}, "thermal_conductivity": {"method": "Calculated by the harmonic theory of Allen and Feldman, in r²SCAN+rVV10 without spin, by our plane-wave PAW DFT code. That relaxed the cell's atoms again at its volume, to 0.003 eV/Å, and found its force constants by perturbation theory, at 500 eV and Γ. They were interpolated to 4×4×4 wavevectors, with the long-ranged forces of the Born charges. A mode's diffusivity sums its couplings to the others by the heat flux, and we gave that sum's delta function a Gaussian's standard deviation of 1.5 meV, which is four spacings of the lower half of the modes. The modes have Bose–Einstein statistics, and the structure is frozen at every temperature. Anharmonicity, the long free paths of sound waves, any electrons' heat and a film's interfaces are left out.", "known_error": "It usually reads low, and it failed its check on films. For about 55 bulk oxide glasses at room temperature, it gave a median 0.8 of the measured value, and 0.65 to 1.1 for eight in ten. About a quarter of those were measured as diffusivities, which we multiplied by our own heat capacities. For 19 oxide and nitride films the median was 0.8 too, but that range was 0.5 to 1.6, and it predicted the changes between one laboratory's films no better than assuming none. In–Zn and In–Ga–Zn oxides read 0.45 to 0.75, and no oxide of Hf or Zr could be checked. Other temperatures are nearly unchecked, and the cold values can be much lower still, as Si₃N₄'s was at 100 K.", "cautions": ["Some of these results are doubtful; see the notes after them."], "at_300_k_w_per_m_k": 0.901, "along_x_y_and_z_at_300_k_w_per_m_k": [0.897, 1.0, 0.807], "by_temperature_w_per_m_k": {"100 K": 0.455, "150 K": 0.63, "200 K": 0.75, "250 K": 0.837, "300 K": 0.901, "400 K": 0.991, "500 K": 1.05, "600 K": 1.08}, "notes_on_the_results": {"cautions": ["In this cell, some interpolated modes away from Γ are imaginary, and are left out."]}}, "dielectric_response": {"method": "Perturbation theory in r²SCAN+rVV10 by our DFT code, on a shifted 2×2×2 mesh, with the ions' part from the harmonic modes at Γ. One soft mode can dominate that part in a cell.", "known_error": "These weren't themselves checked against measurements. In 356 oxide cells both constants were a median 2% above those of a method in VASP, whose static constant erred by about 25% against measured oxides. That one was 1.6 to 1.8 times too high for five of nine films with much La or Zr, and only 0.4 to 0.6 of the four highest measured constants, those of Nb₂O₅, SrTa₂O₆, LaLuO₃ and a bismuth borate.", "electronic_dielectric_constant": 2.36, "static_dielectric_constant": 4.48, "mean_born_charges_e": {"O": -1.68, "Si": 3.31, "Ti": 3.79}}, "run_times": ["r²SCAN+rVV10 relaxation, perturbation theory with a field and Allen–Feldman sums in our DFT code (99 atoms): 404 s on 16 vCPUs (AMD EPYC)."]}